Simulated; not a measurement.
{"material": "amorphous Mg₀.₈La₀.₂O₁.₁ on GaN", "family": "amorphous insulators on GaN and silicon carbide", "design": {"channel": "GaN", "host": "Mg", "guest": "La", "share": 0.2, "nitrogen": 0}, "what": "one cell of amorphous Mg₀.₈La₀.₂O₁.₁", "formula": "La12Mg48O66", "method": "Quenched from the melt with the learned potential PET-MAD, which also gave the vibrations, and relaxed with its cell in r²SCAN (our DFT code). The gap with vibrations is from one snapshot, so its difference from the gap at rest is noisy. A gap is at Γ. It passes over one filled level for every 20 anions, and up to as many empty ones that are spread over fewer than ten atoms. The optical permittivity is from r²SCAN in VASP.", "check_against_measurements": {"summary": "Barriers for holes were compared with 18 photoemission values from three groups, mostly of simple oxides on GaN. A change of insulator within one group's values was 0.63 eV off, against 1.03 eV for predicting no change, but among the metal oxides alone it was hardly better than predicting no change. Barriers for electrons failed the same check (1.6 eV off, no better than no change), and oxynitrides, the interface's own dipole and the other properties are unchecked.", "properties": {"barrier for holes": {"bar": "missed, with an error in a change of 0.63 eV, where 0.5 was allowed and predicting no change gives 1.03", "least_change_taken_as_resolved": "0.65 eV"}}, "failed": {"barrier for electrons": "an error in a change of 1.63 eV, against a bar of 0.50 and 1.60 for predicting no change"}}, "known_limit": "Against 12 measured cases on GaN and SiC, ten of this method's conduction edges were within about 0.8 eV, as often high as low. MgO's was about 3 eV too low, and that of an oxide of Al and Ti 1.5 eV too high. So a change in the barrier for electrons between insulators was no better than predicting none.", "caveats": ["By our own rule, a cell is partly crystallised if its cations' strongest Bragg peak is over half a perfect crystal's. Glassy ones have 0.15 to 0.4 of it, and some lie between.", "The hybrid's gaps of these glasses can miss those of real films by about 2 eV either way. Silica's is 9.9 eV against a measured 8.9 (Afanas'ev and Stesmans, 2000), and MgO's barriers on GaN are 2.3 eV for holes and 0.1 for electrons, against a measured 1.2 and 2.8 (Supardan and colleagues, 2019)."], "quench_ps": 14.4, "partly_crystallised": false, "density_g_cm3": 3.961, "optical_permittivity_zz": 3.298, "gap_ev": {"r2scan": 3.608, "hse06": 4.554, "dielectric_dependent_pbe0": 5.762, "dielectric_dependent_pbe0_with_vibrations": 5.449}, "cations": {"La": {"anions_around": 7.083, "median_bond_angstrom": 2.537}, "Mg": {"anions_around": 4.521, "median_bond_angstrom": 2.027}}, "largest_force_left_ev_angstrom": 0.038, "structure_from_learned_potential": {"lattice_angstrom": [[11.786, 0.0, 0.0], [0.0, 11.786, 0.0], [0.0, 0.0, 11.786]], "sites_fractional": [["Mg", 0.4943, 0.7543, 0.1936], ["O", 0.6838, 0.3287, 0.5899], ["Mg", 0.8227, 0.2597, 0.2941], ["O", 0.6012, 0.9678, 0.8826], ["Mg", 0.3587, 0.9433, 0.615], ["Mg", 0.1051, 0.5619, 0.6314], ["Mg", 0.9669, 0.5334, 0.9294], ["Mg", 0.3959, 0.6544, 0.6433], ["La", 0.1271, 0.0758, 0.4725], ["O", 0.1391, 0.7815, 0.3843], ["O", 0.5489, 0.7029, 0.3441], ["O", 0.282, 0.0398, 0.8603], ["Mg", 0.7501, 0.2903, 0.8149], ["La", 0.5215, 0.1245, 0.5033], ["O", 0.523, 0.4386, 0.3296], ["La", 0.8384, 0.1557, 0.5901], ["O", 0.6517, 0.7101, 0.8771], ["Mg", 0.8128, 0.4443, 0.604], ["O", 0.3503, 0.3207, 0.7528], ["La", 0.7678, 0.0674, 0.0096], ["O", 0.6771, 0.0467, 0.5968], ["O", 0.8277, 0.2722, 0.9679], ["O", 0.2214, 0.2604, 0.401], ["Mg", 0.031, 0.3671, 0.7363], ["O", 0.3318, 0.4443, 0.0213], ["O", 0.375, 0.3027, 0.2161], ["La", 0.0736, 0.3883, 0.4302], ["O", 0.4578, 0.6022, 0.1506], ["O", 0.6108, 0.1736, 0.1052], ["O", 0.1921, 0.1879, 0.1025], ["O", 0.4299, 0.8229, 0.9676], ["Mg", 0.6123, 0.8339, 0.9897], ["Mg", 0.1868, 0.6347, 0.3192], ["O", 0.4654, 0.0488, 0.706], ["O", 0.8256, 0.8735, 0.0444], ["O", 0.9321, 0.9934, 0.4824], ["La", 0.0102, 0.2726, 0.0603], ["Mg", 0.7431, 0.8408, 0.1929], ["O", 0.5828, 0.2338, 0.8149], ["O", 0.8777, 0.3279, 0.7086], ["O", 0.412, 0.5729, 0.7985], ["O", 0.1985, 0.7051, 0.1718], ["Mg", 0.1252, 0.6388, 0.0482], ["O", 0.6462, 0.7195, 0.1126], ["Mg", 0.1608, 0.8789, 0.2393], ["Mg", 0.3596, 0.48, 0.185], ["O", 0.8543, 0.6685, 0.2119], ["Mg", 0.9924, 0.9104, 0.0642], ["Mg", 0.3662, 0.3584, 0.3778], ["O", 0.4186, 0.1991, 0.9753], ["Mg", 0.6269, 0.0867, 0.7595], ["O", 0.0695, 0.2816, 0.8735], ["Mg", 0.9591, 0.1465, 0.8338], ["O", 0.8524, 0.3925, 0.1925], ["Mg", 0.8888, 0.0019, 0.3157], ["Mg", 0.2597, 0.1801, 0.258], ["Mg", 0.3742, 0.962, 0.331], ["Mg", 0.6597, 0.6278, 0.5309], ["O", 0.9903, 0.7012, 0.9643], ["O", 0.4051, 0.8121, 0.717], ["O", 0.738, 0.5112, 0.432], ["O", 0.06, 0.5295, 0.7937], ["O", 0.6598, 0.7899, 0.5427], ["Mg", 0.3604, 0.7258, 0.8498], ["Mg", 0.1706, 0.0574, 0.9912], ["O", 0.7612, 0.5964, 0.6688], ["O", 0.2222, 0.6815, 0.9185], ["Mg", 0.4467, 0.5777, 0.4], ["Mg", 0.7643, 0.4009, 0.0451], ["O", 0.8854, 0.7355, 0.4562], ["O", 0.9385, 0.248, 0.4201], ["O", 0.987, 0.8984, 0.2344], ["Mg", 0.5506, 0.294, 0.2199], ["Mg", 0.7351, 0.5758, 0.8297], ["O", 0.3784, 0.8701, 0.1975], ["Mg", 0.0833, 0.7054, 0.8266], ["Mg", 0.4005, 0.1721, 0.8119], ["Mg", 0.1857, 0.052, 0.7257], ["O", 0.8131, 0.5466, 0.9782], ["O", 0.7939, 0.1196, 0.7969], ["O", 0.647, 0.4389, 0.8554], ["O", 0.7265, 0.9274, 0.3432], ["Mg", 0.1667, 0.7712, 0.5461], ["O", 0.4825, 0.0838, 0.2917], ["O", 0.2686, 0.1242, 0.6012], ["La", 0.663, 0.5612, 0.2392], ["Mg", 0.9784, 0.7569, 0.3201], ["O", 0.9933, 0.0692, 0.9811], ["Mg", 0.4302, 0.9401, 0.8343], ["Mg", 0.6575, 0.0783, 0.2532], ["O", 0.8472, 0.8511, 0.6665], ["O", 0.8279, 0.1144, 0.2106], ["Mg", 0.9478, 0.5283, 0.1836], ["Mg", 0.288, 0.8027, 0.0661], ["O", 0.2991, 0.5127, 0.3417], ["O", 0.149, 0.3872, 0.6184], ["O", 0.1639, 0.9138, 0.0679], ["O", 0.4374, 0.3082, 0.5208], ["O", 0.6036, 0.4077, 0.0914], ["O", 0.0537, 0.4839, 0.0603], ["O", 0.0494, 0.7374, 0.6684], ["O", 0.5066, 0.5689, 0.557], ["Mg", 0.888, 0.5798, 0.414], ["La", 0.6679, 0.838, 0.7248], ["La", 0.5249, 0.4035, 0.6944], ["O", 0.2466, 0.6329, 0.583], ["Mg", 0.6299, 0.3744, 0.4409], ["O", 0.2242, 0.0257, 0.3127], ["Mg", 0.998, 0.9137, 0.6435], ["O", 0.9595, 0.5199, 0.5534], ["O", 0.4448, 0.9333, 0.4739], ["O", 0.6616, 0.2364, 0.3473], ["O", 0.1819, 0.9236, 0.6072], ["O", 0.6226, 0.9461, 0.128], ["La", 0.25, 0.4592, 0.8503], ["La", 0.4582, 0.0369, 0.0898], ["O", 0.0231, 0.075, 0.6971], ["Mg", 0.2855, 0.2867, 0.5999], ["La", 0.5271, 0.5651, 0.9777], ["Mg", 0.3173, 0.286, 0.0607], ["Mg", 0.5646, 0.2764, 0.9768], ["Mg", 0.8959, 0.6918, 0.6193], ["Mg", 0.8022, 0.8752, 0.496], ["Mg", 0.5801, 0.8488, 0.4183], ["Mg", 0.8337, 0.7055, 0.036], ["O", 0.0308, 0.5586, 0.3241]]}, "structure_after_r2scan": {"lattice_angstrom": [[11.687, -0.02, 0.043], [-0.02, 11.709, 0.043], [0.043, 0.043, 11.917]], "sites_fractional": [["Mg", 0.4997, 0.759, 0.1919], ["O", 0.684, 0.327, 0.5905], ["Mg", 0.8217, 0.2618, 0.2982], ["O", 0.6014, 0.9701, 0.8854], ["Mg", 0.3595, 0.9435, 0.6176], ["Mg", 0.1077, 0.5631, 0.6324], ["Mg", 0.9661, 0.5293, 0.9298], ["Mg", 0.3978, 0.6558, 0.6433], ["La", 0.1279, 0.0781, 0.4727], ["O", 0.1393, 0.7826, 0.3829], ["O", 0.55, 0.7031, 0.3424], ["O", 0.2803, 0.039, 0.8568], ["Mg", 0.7498, 0.2911, 0.817], ["La", 0.5214, 0.1229, 0.5033], ["O", 0.5203, 0.4397, 0.3276], ["La", 0.8413, 0.157, 0.5919], ["O", 0.66, 0.7129, 0.8775], ["Mg", 0.8139, 0.4427, 0.6038], ["O", 0.3515, 0.321, 0.7523], ["La", 0.7666, 0.0675, 0.0077], ["O", 0.6789, 0.0481, 0.5967], ["O", 0.827, 0.2729, 0.9681], ["O", 0.2216, 0.26, 0.3991], ["Mg", 0.0338, 0.3661, 0.7372], ["O", 0.3347, 0.4444, 0.0213], ["O", 0.3743, 0.3018, 0.215], ["La", 0.0776, 0.3921, 0.4332], ["O", 0.4533, 0.6091, 0.1475], ["O", 0.6104, 0.172, 0.1051], ["O", 0.1886, 0.1872, 0.1048], ["O", 0.4304, 0.8213, 0.9684], ["Mg", 0.6176, 0.8351, 0.9901], ["Mg", 0.1866, 0.6363, 0.3162], ["O", 0.4674, 0.0488, 0.7072], ["O", 0.8242, 0.874, 0.0418], ["O", 0.9337, 0.9953, 0.4808], ["La", 0.007, 0.2692, 0.0611], ["Mg", 0.7498, 0.8371, 0.1937], ["O", 0.5809, 0.2332, 0.8187], ["O", 0.8793, 0.328, 0.7107], ["O", 0.4138, 0.5738, 0.798], ["O", 0.1886, 0.7063, 0.1703], ["Mg", 0.1221, 0.6384, 0.0461], ["O", 0.6508, 0.7153, 0.1087], ["Mg", 0.1604, 0.88, 0.2366], ["Mg", 0.3642, 0.4799, 0.1853], ["O", 0.8548, 0.6702, 0.2106], ["Mg", 0.9924, 0.9098, 0.0634], ["Mg", 0.366, 0.3573, 0.3758], ["O", 0.4142, 0.1953, 0.9772], ["Mg", 0.6276, 0.0885, 0.7601], ["O", 0.0733, 0.2825, 0.8751], ["Mg", 0.9598, 0.1487, 0.8333], ["O", 0.8469, 0.3952, 0.1952], ["Mg", 0.8894, 0.0039, 0.3153], ["Mg", 0.2579, 0.1798, 0.2576], ["Mg", 0.3713, 0.9591, 0.3337], ["Mg", 0.6611, 0.6278, 0.5298], ["O", 0.987, 0.6992, 0.9618], ["O", 0.4072, 0.8126, 0.7192], ["O", 0.737, 0.5093, 0.4323], ["O", 0.0604, 0.5285, 0.7938], ["O", 0.6574, 0.7908, 0.5434], ["Mg", 0.3603, 0.7258, 0.8504], ["Mg", 0.1711, 0.0592, 0.9884], ["O", 0.7604, 0.5943, 0.6676], ["O", 0.2206, 0.6784, 0.9169], ["Mg", 0.4445, 0.5789, 0.4017], ["Mg", 0.7627, 0.399, 0.0482], ["O", 0.8831, 0.7349, 0.4546], ["O", 0.9391, 0.2519, 0.4231], ["O", 0.9834, 0.8979, 0.2318], ["Mg", 0.5502, 0.291, 0.2204], ["Mg", 0.7376, 0.5749, 0.8278], ["O", 0.3741, 0.8674, 0.2007], ["Mg", 0.0813, 0.7045, 0.8257], ["Mg", 0.4025, 0.1728, 0.8138], ["Mg", 0.1869, 0.0561, 0.7231], ["O", 0.8107, 0.5429, 0.9768], ["O", 0.7936, 0.1196, 0.7991], ["O", 0.6452, 0.4395, 0.8546], ["O", 0.7268, 0.9281, 0.3432], ["Mg", 0.1672, 0.7725, 0.5427], ["O", 0.4802, 0.0827, 0.2924], ["O", 0.2736, 0.1246, 0.5983], ["La", 0.6645, 0.559, 0.24], ["Mg", 0.9783, 0.7564, 0.3191], ["O", 0.9924, 0.0695, 0.9795], ["Mg", 0.4309, 0.941, 0.836], ["Mg", 0.6577, 0.0761, 0.253], ["O", 0.8484, 0.8511, 0.6641], ["O", 0.8308, 0.1183, 0.2106], ["Mg", 0.9483, 0.5286, 0.1844], ["Mg", 0.2882, 0.7994, 0.0683], ["O", 0.2971, 0.5123, 0.3398], ["O", 0.1513, 0.3873, 0.6186], ["O", 0.1659, 0.9157, 0.0668], ["O", 0.4417, 0.31, 0.5173], ["O", 0.6008, 0.4076, 0.093], ["O", 0.0529, 0.4811, 0.0604], ["O", 0.0508, 0.7357, 0.6678], ["O", 0.5072, 0.5675, 0.556], ["Mg", 0.8881, 0.5781, 0.4146], ["La", 0.6674, 0.8393, 0.7236], ["La", 0.5271, 0.4058, 0.696], ["O", 0.2499, 0.6344, 0.5783], ["Mg", 0.6225, 0.3737, 0.4441], ["O", 0.2214, 0.0256, 0.3127], ["Mg", 0.0005, 0.9139, 0.6445], ["O", 0.9608, 0.5221, 0.5539], ["O", 0.4429, 0.9308, 0.4751], ["O", 0.6589, 0.2356, 0.3489], ["O", 0.1806, 0.9243, 0.6079], ["O", 0.6199, 0.9389, 0.1334], ["La", 0.2499, 0.4574, 0.8539], ["La", 0.4558, 0.0336, 0.0939], ["O", 0.0233, 0.0791, 0.6958], ["Mg", 0.2898, 0.2884, 0.6007], ["La", 0.5292, 0.5688, 0.9792], ["Mg", 0.3154, 0.2862, 0.0621], ["Mg", 0.5609, 0.2763, 0.9783], ["Mg", 0.897, 0.6904, 0.6164], ["Mg", 0.8026, 0.8765, 0.4965], ["Mg", 0.5802, 0.8481, 0.4176], ["Mg", 0.8276, 0.7038, 0.031], ["O", 0.0303, 0.5579, 0.3237]]}, "run_times": ["r²SCAN and HSE06 on the channel's crystal in our DFT code (4 atoms): 11 s on 16 vCPUs (Intel Xeon).", "melt, quench and vibrations of the glass with PET-MAD, 6 runs (126 atoms): 1,002 to 2,464 s each on 4 vCPUs (AMD EPYC, Intel Xeon).", "r²SCAN relaxation of the glass in our DFT code, 6 runs (126 atoms): 178 to 383 s each on 16 vCPUs (AMD EPYC, Intel Xeon).", "levels of the glass in our DFT code, once with HSE06 and twice with dielectric-dependent PBE0, 6 runs (126 atoms): 284 to 640 s each on 16 vCPUs (AMD EPYC, Intel Xeon).", "melt and quench of the insulator on the channel with PET-MAD, 10 runs (303 atoms): 754 to 2,238 s each on 16 vCPUs (AMD EPYC, Intel Xeon).", "r²SCAN relaxation of the stack in our DFT code, 10 runs (393 atoms): 368 to 1,108 s each on 16 vCPUs (AMD EPYC, Intel Xeon)."]}